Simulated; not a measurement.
{"formula": "La2CuGe", "space_group": "P2_1/m", "property": "relaxed structure and formation energy", "method": {"name": "r²SCAN", "program": "dft", "known_error": "On alloys and other crystals with few anions or none in our tests, it missed measured formation enthalpies by 0.05 eV per atom and volumes by 1.5% on average. Its competing phases and elements may have used any of our builds. Put on one zero, their energies agreed within 0.13 meV per atom in nine of ten, but about one magnetic run in fifty ended in another state."}, "notes": ["A learned potential took the relaxation's first steps, and DFT finished it. No distortion of lower symmetry was looked for, except any that an order of spins or orbitals brings, so the crystal may be unstable against one.", "The hull is built from a list of measured and predicted phases of these elements, in the same method. Most of those were relaxed by a learned potential and then loosely by DFT, which in a few left the potential's cell as it was.", "In our tests the cohesive energies of 22 transition metals missed by 0.4 eV per atom on average, and a compound carries its elements' errors in proportion.", "The states at the Fermi level are averaged over about 0.1 eV.", "A label such as La1 counts that element's sites, in the structure's order.", "The formation energy is relative to double hcp La, fcc Cu and diamond Ge.", "r²SCAN can give a metal moments that are too large, or that the real one lacks, and can choose the wrong order."], "caution": "Some of these results are doubtful; see the notes after them.", "structure": {"cell": {"a": 6.211, "b": 4.286, "c": 8.463, "beta": 110.69}, "sites": [["La", "2e", 0.2124, 0.25, 0.4098], ["La", "2e", 0.2233, 0.25, 0.9454], ["Cu", "2e", 0.5944, 0.25, 0.7718], ["Ge", "2e", 0.6595, 0.25, 0.2945]], "relaxed_in": "r²SCAN", "before_relaxation": {"source": "a calculated one from the Alexandria database", "space_group": "P2_1/m", "cell": {"a": 6.201, "b": 4.311, "c": 8.414, "beta": 110.89}, "sites": [["La", "2e", 0.2124, 0.25, 0.4092], ["La", "2e", 0.2248, 0.25, 0.9455], ["Cu", "2e", 0.5945, 0.25, 0.7729], ["Ge", "2e", 0.6646, 0.25, 0.2955]]}}, "values": {"formation_energy_eV_per_atom": -0.572, "energy_above_hull_meV_per_atom": 71, "cohesive_energy_eV_per_atom": 4.48, "band_gap_eV": 0.0, "states_at_fermi_level_per_eV_per_atom": 0.77, "unenhanced_sommerfeld_coefficient_mJ_per_K2_per_mol_of_atoms": 1.82, "density_g_per_cm3": 6.52, "volume_Å3_per_atom": 26.35, "magnetic_order": "antiferromagnetic", "kind_of_order_is_decided_in_this_method": false, "net_moment_μB_per_formula_unit": 0.0, "dimensions_of_bonding": 3, "is_polar": false, "nearest_neighbours_Å": {"Cu–Ge": 2.6, "La–Cu": 3.11}, "neighbours": {"La1": "3 Cu (2 at 3.11 and 1 at 3.14 Å), 4 Ge (2 at 3.18, 1 at 3.22 and 1 at 3.25 Å) and 7 La at 3.90 to 4.09 Å", "La2": "4 Cu (2 at 3.11, 1 at 3.14 and 1 at 3.66 Å), 3 Ge (2 at 3.21 and 1 at 3.23 Å) and 7 La at 3.87 to 3.95 Å", "Cu": "2 Ge at 2.60 Å (111° apart) and 7 La (4 at 3.11, 2 at 3.14 and 1 at 3.66 Å)", "Ge": "2 Cu at 2.60 Å (111° apart) and 7 La at 3.18 to 3.25 Å"}, "lowest_mixture_of_other_formulas": [{"formula": "La4Ge3", "space_group": "I-43d", "share_of_atoms": 0.583, "formation_energy_eV_per_atom": -0.974, "structure_is_by_analogy": true}, {"formula": "LaCu2", "space_group": "P6/mmm", "share_of_atoms": 0.25, "formation_energy_eV_per_atom": -0.195, "structure_is_from": "the Materials Project"}, {"formula": "LaCu", "space_group": "Pnma", "share_of_atoms": 0.167, "formation_energy_eV_per_atom": -0.162, "structure_is_from": "the Materials Project"}], "energy_above_that_mixture_meV_per_atom": 71}, "notes_on_the_results": {"notes": ["Another structure of this formula, one built by analogy with a form of Pm₂CuGe, in space group Fm-3m, lies 75 meV per atom above the crystal.", "The magnetic order is undecided, since the lowest states are too close to rank with confidence."]}, "run_times": {"relaxation_and_ground_state": ["The learned potential PET-MAD, first guess at the structure, which DFT may not use (8 atoms): 17 s on 4 vCPUs (AMD EPYC).", "r²SCAN single point, 6 runs (8 atoms): from 14 s (50 k-points, spin-polarised) to 76 s (144 k-points, spin-polarised, light settings) on 4 vCPUs (AMD EPYC), summing to 3.2 min.", "r²SCAN single point, 11 runs (spin-polarised): from 12 s (16 atoms, 72 k-points, light settings) to 47 s (16 atoms, 216 k-points) on 16 vCPUs (AMD EPYC), summing to 5.5 min.", "r²SCAN relaxation (8 atoms, 200 k-points, spin-polarised, 6 steps): 39 s on 16 vCPUs (AMD EPYC).", "r²SCAN single point with band energies (16 atoms, 216 k-points, bands at 186 k-points, spin-polarised): 74 s on 16 vCPUs (AMD EPYC).", "Together these used 2.2 vCPU-hours."]}}